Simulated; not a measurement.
{"formula": "TlAlGeO4", "space_group": "P31c", "property": "refractive index and optical absorption", "method": {"name": "r²SCAN by independent particles, moved to HSE06's gap, without excitons, local fields, phonons or spin–orbit coupling", "program": "dft", "known_error": "In our tests on 54 crystals with direct gaps over 1.2 eV, it missed the refractive index measured below the gap by 3% on average, while Abbe numbers were about a quarter too high, and absorption near the edge was often only half the measured."}, "notes": ["If p, d or f levels of Tl form a band edge, spin–orbit coupling mixes them, which can brighten a weak or forbidden transition, though not one that parity forbids, and can shrink the spread between polarisations.", "The onsets share the error of HSE06's gap. In our tests on 56 compounds of Tl, Pb or Bi, HSE06 without spin–orbit coupling missed the measured gap by 0.5 eV on average, and was usually too wide.", "The remaining notes are on the crystal's structure and ground state.", "The gap in r²SCAN is typically 20 to 30% too narrow, by our tests.", "With spin–orbit coupling a gap in r²SCAN is usually too narrow, so it needn't be nearer the real one than the gap without."], "caution": "Some of these results are doubtful; see the notes after them.", "values": {"refractive_index_at_long_wavelengths": 1.8, "electronic_permittivity": 3.25, "refractive_index_at_589_nm": 1.84, "refractive_index_at_589_nm_by_polarisation": {"across c": 1.84, "along c": 1.82}, "birefringence_at_long_wavelengths": 0.018, "birefringence_at_589_nm": 0.021, "abbe_number": 33, "onset_of_direct_absorption_at_1_per_μm_eV": 5.34, "onset_above_band_gap_eV": 0.1, "onset_of_direct_absorption_at_10_per_μm_eV": 5.47, "direct_absorption_at_589_nm_per_μm": 0, "efficiency_of_an_ideal_solar_cell_0.5_μm_thick_by_direct_absorption_percent": 0.0}, "structure": {"cell": {"a": 5.313, "c": 9.093}, "sites": [["Tl", "2a", 0, 0, 0], ["Al", "2b", "1/3", "2/3", 0.1847], ["Ge", "2b", "1/3", "2/3", 0.8021], ["O", "2b", "1/3", "2/3", 0.9933], ["O", "6c", 0.001, 0.3798, 0.7436]], "relaxed_in": "r²SCAN", "starting_structure": "a calculated one, made by putting other elements into a structure from the Materials Project or the Crystallography Open Database and relaxing it with the learned potential PET-OMat"}, "ground_state": {"method": "r²SCAN", "program": "dft", "energy_above_hull_meV_per_atom": 5, "magnetic_order": "none"}, "notes_on_the_results": {"notes": ["Every transition is moved up by 0.85 eV, which makes the least direct gap 5.29 eV, as in HSE06. The band gap in HSE06 is 5.24 eV, and without phonons nothing is absorbed between the two.", "The transition across r²SCAN's least direct gap, at M, is weak: its Kane energy 2|p|²/m is 0.07 eV, as a mean over polarisations (0.11 across c and 0.00 along c). The first transition at that point whose mean Kane energy is 1 eV or more lies 0.07 eV higher.", "Some polarisation reaches 1 per μm at 5.33 eV, and at 5.74 eV all of them do, a spread of 0.41 eV. By axis, it is first reached at 5.33 eV across c and 5.74 eV along c.", "Up to 12 eV, the mean ε₂, smoothed by 0.1 eV, has 5 peaks, of which the lowest in energy and the most prominent are 3.7 at 6.4 eV, 4.9 at 7.5 eV, 2.5 at 9.3 eV and 2.4 at 10.8 eV.", "Spin–orbit coupling, which is left out, narrows the least direct gap by 0.19 eV, and may move the onsets by as much."]}, "run_times": {"this_property": ["HSE06 single point with band energies (14 atoms, 32 k-points, bands at 1 k-point): 26 s on 16 vCPUs (Intel Xeon).", "r²SCAN single point with independent-particle optics (14 atoms, 75 k-points, 101 bands, k·p interpolation between the k-points): 39 s on 4 vCPUs (Intel Xeon).", "r²SCAN single point with independent-particle optics (14 atoms, 75 k-points, 1 k-point for the optics, 26 empty bands): 20 s on 4 vCPUs (Intel Xeon).", "Together these used 11 vCPU-minutes."]}}